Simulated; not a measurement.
{"formula": "Ni14RhGa", "space_group": "Amm2", "property": "plasma frequency and Fermi velocity", "method": {"name": "r²SCAN", "program": "The DFT code and BoltzTraP2 26.3.1", "known_error": "In our tests on 28 metals, its plasma frequencies missed the measured ones by 13% in the median and were mostly too high, most of all in the magnets Fe and FeSn, at 1.7 and 2.6 times the measured."}, "notes": ["BoltzTraP2 interpolated the bands from 1379 irreducible k-points. The sums over the Fermi surface are at 300 K, without spin–orbit coupling. The plasma frequency is Drude's, unscreened. All electrons are taken to have one mean free path λ, which isn't calculated. Correlations that make electrons heavier are left out.", "These are the figures of the magnetic order that is given, and can change much with that order.", "The remaining notes are on the crystal's structure and ground state.", "r²SCAN can give a metal moments that are too large, or that the real one lacks, and can choose the wrong order."], "values": {"plasma_frequency_eV": 4.39, "rms_fermi_velocity_1e5_m_per_s": 2.68, "resistivity_times_mean_free_path_1e-16_ohm_m2": 9.01, "lowest_plasma_frequency_eV": 4.08, "highest_plasma_frequency_eV": 4.69, "resistivity_times_mean_free_path_along_best_axis_1e-16_ohm_m2": 8.28, "resistivity_times_mean_free_path_along_worst_axis_1e-16_ohm_m2": 10.8, "spin_polarisation_of_current_percent": 47}, "structure": {"cell": {"a": 8.142, "b": 4.966, "c": 8.665}, "sites": [["Ni", "2a", 0, 0, 0.0001], ["Ni", "2a", 0, 0, 0.5], ["Ni", "4c", 0.2453, 0, 0.1645], ["Ni", "4c", 0.2478, 0, 0.6657], ["Ni", "4d", 0, 0.2503, 0.749], ["Ni", "4e", 0.5, 0.2486, 0.0807], ["Ni", "8f", 0.2443, 0.2488, 0.9169], ["Rh", "2b", 0.5, 0, 0.3297], ["Ga", "2b", 0.5, 0, 0.831]], "relaxed_in": "r²SCAN", "starting_structure": "a calculated one from the Alexandria database"}, "ground_state": {"method": "r²SCAN", "program": "dft", "energy_above_hull_meV_per_atom": 53, "magnetic_order": "ferromagnetic"}, "notes_on_the_results": {"notes": ["The plasma frequency is 4.69 eV along b, 4.39 along c and 4.08 along a, with a root mean square of 4.39.", "The resistivity times λ is 8.28 × 10⁻¹⁶ Ω m² along c, 8.37 along b and 10.8 along a, with a harmonic mean of 9.01.", "The mean plasma frequency is 3.76 eV for the majority spin and 2.27 eV for the minority spin, which add in squares. In these sums the two spins have 0.19 and 0.94 states per eV and atom, with root-mean-square velocities of 5.66 and 1.52 × 10⁵ m/s. With one relaxation time, the current's spin polarisation is 47%, in favour of the majority spin."]}, "run_times": {"this_property": ["r²SCAN single point with band energies, 16 runs (16 atoms, 1,296 k-points, spin-polarised): from 69 s (bands at 90 k-points) to 4.0 min (bands at 160 k-points) on 16 vCPUs, summing to 35 min.", "BoltzTraP2, band interpolation and Boltzmann transport, 4 runs (16 atoms): from 20 s (30 bands, 207 irreducible k-points) to 41 s (30 bands, 1,379 irreducible k-points) on 4 vCPUs (Intel Xeon), summing to 1.8 min.", "Together these used 9.4 vCPU-hours."]}}